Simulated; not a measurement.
{"what": "Modifying a surface, as before an etch: added O, on bare NiAl(110)", "coverage": "8 O atoms in the cell, which is 8.7 per nm², or 1 for each (1×1) cell of the unreconstructed face", "series": "The coverage changes, through 1, 4, 8, 12, 16 and 24 in the cell.", "method": "Plane-wave PAW DFT in our DFT code, with a smooth cutoff centred on 570 eV, a Γ-centred 3×3 mesh, a dipole correction, and Gaussian smearing of 0.2 eV, extrapolated to zero. Slabs and gases were relaxed in r²SCAN+rVV10. RPBE and rev-vdW-DF2 are single points on the r²SCAN+rVV10 structures and lattice, and of those only rev-vdW-DF2 has dispersion. The cell keeps the untreated lattice, so a modified layer can be strained. Energies have no zero-point, thermal or spin–orbit terms, and none is a barrier. Each slab's energy had a search for lower electronic states, spin-polarised ones included. Each gas is the lowest of a few shapes, in each functional's own lowest spin, which needn't be the measured ground state.", "starting_surface": "Al₃₂Ni₃₂, over 92.4 Å². The slab was cut from the bulk crystal, with 4 atomic layers. The lowest 2 are held at the bulk's places.", "search": "Basin hopping with short anneals, on the learned potentials PET-MAD-XS and PET-MAD-S (1.6), which have no spin, tried 11,492 structures, with the added atoms on the surface, in its bonds and beneath it. From the lowest, 200 more were tried on another learned potential. The lowest structures at a lower coverage (repeated at other sites), at a neighbouring coverage (after a further search) and with other added elements were also tried here, first on a learned potential. The structure shown was missed by this coverage's own search, and found by a further search from a neighbouring coverage's lowest. The surface's own atoms could move, but none was added or lost. A structure didn't count if a molecule had come off, if two like added atoms had bonded, if one lay among the held atoms, or if it stood over 6 Å above the starting top. DFT calculated 22 of them and relaxed 12, with PET-MAD-S choosing the optimiser's steps. DFT ranked them without spin, apart from the few that had a search for lower states, and then tried 16 of the others again with spin. The lowest in this cell needn't be the real surface's form, nor one that it can reach.", "known_errors": "This kind's check against measurements passed for structures, and missed for energies and levels. In r²SCAN+rVV10, 25 bond lengths of adatoms on metals, Si and Ge were off by a mean 1.3% (0.03 Å), and the commonest site was right in all 30 layers, though for I on Ni(100) the lowest structure was a rebuilt one, and not the measured overlayer. It overbound H, O, Cl and I on metals by a mean 12% of the bond to the free atom (0.41 eV in 14 cases, against a mark of 8%), and by 28% in the four with a halogen. On those 14, rev-vdW-DF2 erred by 12% and RPBE by 5%. They take the lowest calculated coverage, which can be below the measured one. In r²SCAN+rVV10, eight changes of a work function, ionisation energy or electron affinity were off by a mean 38% (0.51 eV, against a mark of 25%), and 11 of 12 measured signs were right. The largest error was 87% (2.6 eV), for O on diamond, where the search found a rebuilt layer that the real surface needn't have. Against nine measured enthalpies of reactions among main-group gases, the bare electronic energies were off by a mean 2% (0.16 eV) in r²SCAN+rVV10, 8% in RPBE, 5% in rev-vdW-DF2 and 2% in HSE06. Against four of tungsten's fluorides, which also lack spin–orbit coupling, r²SCAN+rVV10 overbound by a mean 7% (0.9 eV). Removal energies haven't been checked against measurements, and aren't etch rates. They can jump by several eV between coverages, with how well the hole heals. Of about 1,600 whose remaining atoms another calculation also reached, a fifth were over 10% lower with the rest in its lowest known form. RPBE's removal energies can be far below the others'. In one test each on Si, TiN and HfO₂, relaxing the slabs in RPBE at its own volume raised them by 1, 5 and 19% (up to 0.65 eV), which closed under a fifth of that difference. A second search, twice as hard and from another seed, ended over 0.05 eV a cell above or below the first in 3 of 78 plain overlayers, and in 33 of 76 rebuilt layers. Those 33 differed by a median 3% of the mean reaction energy (0.04 eV), and four by over 10%. On the same structures and one k-point, VASP differed from our DFT code by a mean 0.7% in both 173 reaction energies (0.01 eV) and 100 removal energies (0.03 eV). Lower structures can still have been missed. A rebuilt layer's shift of levels depends on the structure that its search ended in, which all the methods share. In 76 such layers a second search moved it by a mean 22% (0.24 eV) in r²SCAN+rVV10, and by up to 2 eV, with a change of sign. It moved 78 plain overlayers' shifts by a mean 4%, and seven of those by 0.05 to 0.5 eV.", "lowest_structure_in_r²SCAN+rVV10": "Back bonds broken in the cell: 44. Added atoms that lie beneath a neighbour: 4. Atoms other than H, N, O, S and halogens that lie over 1.2 Å from the starting places that they best match: 4 Al (up to 4.5 Å; 4 lifted by over 1.5 Å, and at most 4.3) and 4 Ni (up to 4.8 Å). With so many moved, another matching of the atoms could give far fewer broken and new bonds. New bonds among the surface's own atoms: 23 Ni–Ni and 2 Al–Ni.", "reaction_energies_eV (negative is downhill)": [{"reaction": "1/2 O₂(g) → O(surface)", "mean_from_the_starting_surface": {"r²SCAN+rVV10": -3.85, "RPBE": -3.24, "rev-vdW-DF2": -3.77}, "methods_on_its_sign": "they agree", "mean_from_4_to_8_in_the_cell": {"r²SCAN+rVV10": -4.04, "RPBE": -3.51, "rev-vdW-DF2": -4.01}}, {"reaction": "O(g) → O(surface)", "mean_from_the_starting_surface": {"r²SCAN+rVV10": -6.69, "RPBE": -6.14, "rev-vdW-DF2": -6.85}, "methods_on_its_sign": "they agree"}, {"reaction": "H₂O(g) → O(surface) + H₂(g)", "mean_from_the_starting_surface": {"r²SCAN+rVV10": -1.37, "RPBE": -0.88, "rev-vdW-DF2": -1.34}, "methods_on_its_sign": "they agree"}], "taking_off_an_atom": {"about": "The energy to take one atom of the surface into the gas, alone or with ligands from within 5 Å. PET-MAD-S ranked up to 12 unlike atoms that have enough within that reach, mostly with only their own and the nearest others, and DFT relaxed what the easiest of those left behind. That had no further search, so each value is an upper bound on its reaction's energy in this cell. A lone atom was taken from a modified site. Bonds and moves are net changes, since a like atom can drop into the hole. Only these products were tried.", "from_this_surface": [{"leaves_as": "NiO(g)", "its_unpaired_electrons_in_r²SCAN+rVV10": 2, "energy_eV": {"r²SCAN+rVV10": 9.24, "RPBE": 7.59, "rev-vdW-DF2": 8.72}, "methods_on_the_sign": "they agree", "bonds_cut": {"Al–Ni": 5, "Al–O": 3}, "its_ligands": "It had none of its 1 ligand, and took 1 from other atoms.", "atoms_tried": 2, "largest_move_of_the_rest_Å": 0.46, "with_the_rest_in_its_lowest_known_form": {"about": "Another calculation reached a lower structure of the remaining atoms, by taking NiO off the surface with added O (8 in the cell), in another structure of that surface. Getting there from this one may take several hops, which weren't calculated.", "energy_eV": {"r²SCAN+rVV10": 8.06, "RPBE": 6.41, "rev-vdW-DF2": 7.6}, "doubts": ["Some of these results are doubtful; see the notes after them."], "notes_on_the_results": {"doubts": ["It's magnetic in r²SCAN+rVV10 (1.2 μB over all atoms) but hardly or not at all in RPBE, so that may be r²SCAN's known excess of magnetism."]}}}, {"leaves_as": "AlO(g)", "its_unpaired_electrons_in_r²SCAN+rVV10": 1, "energy_eV": {"r²SCAN+rVV10": 7.39, "RPBE": 6.05, "rev-vdW-DF2": 6.68}, "methods_on_the_sign": "they agree", "bonds_cut": {"Al–Ni": 1, "Al–O": 2}, "its_ligands": "It had 1 of its 1 ligand already.", "atoms_tried": 8, "largest_move_of_the_rest_Å": 0.81}], "from_the_starting_surface": [{"leaves_as": "Ni(g)", "its_unpaired_electrons_in_r²SCAN+rVV10": 2, "energy_eV": {"r²SCAN+rVV10": 5.87, "RPBE": 5.21, "rev-vdW-DF2": 5.91}, "methods_on_the_sign": "they agree", "bonds_cut": {"Al–Ni": 6}, "atoms_tried": 1, "largest_move_of_the_rest_Å": 0.11}]}, "the_modified_layer": {"about": "All in r²SCAN+rVV10, as means over each group. For the surface's own atoms, two numbers are the values before and after the modification. Bonds are judged by distance. A back bond joins two of the starting surface's atoms, other than H and terminal groups, and counts as broken once it's 25% longer or another atom has gone into it. ICOHP (more negative for a stronger covalent bond, and not a bond energy) and the bond order ICOBI come from our DFT code's own, still provisional projection, and compare only between bonds of the same elements. Bader's charges are left out where their basins are in doubt. Löwdin's depend on the projection, and show only trends.", "added_atoms": [{"atoms": "4 O, bonded to 3 Al, with at least one of those over 0.6 Å above it", "height_over_those_Å": 0.33, "Bader_charge_e": -1.77, "Löwdin_charge_e": -0.83, "O–Al": {"length_Å": 1.822, "range_Å": [1.79, 1.86], "ICOHP_eV": -5.24, "ICOBI": 0.5}}, {"atoms": "3 O, bonded to 2 Al", "height_over_those_Å": 0.85, "Bader_charge_e": -1.68, "Löwdin_charge_e": -0.86, "O–Al": {"length_Å": 1.694, "range_Å": [1.67, 1.72], "ICOHP_eV": -7.38, "ICOBI": 0.78}}, {"atoms": "1 O, bonded to 3 Al", "height_over_those_Å": 0.76, "Bader_charge_e": -1.78, "Löwdin_charge_e": -0.82, "O–Al": {"length_Å": 1.872, "range_Å": [1.79, 2.03], "ICOHP_eV": -4.84, "ICOBI": 0.5}}], "lowest_and_highest_added_atom_over_the_starting_top_Å": [0.93, 3.02], "mean_distance_to_the_nearest_like_added_atom_Å": {"O": 2.85}, "the_surface's_atoms": [{"atoms": "5 Al, bonded to 1 O of the added atoms", "rise_Å": -0.21, "Bader_charge_e": [1.51, 1.94], "change_of_Löwdin_charge_e": 0.43, "back_bonds_an_atom": {"before": 6.0, "kept": 4.8, "broken": 1.2, "new": {"Ni": 0.2}}, "kept_back_bonds": {"to": "Ni", "length_Å": [2.514, 2.519], "ICOHP_eV": [-1.37, -1.5], "ICOBI": [0.232, 0.24]}}, {"atoms": "2 Al, bonded to 2 O of the added atoms", "rise_Å": -0.03, "Bader_charge_e": [1.51, 2.15], "change_of_Löwdin_charge_e": 0.83, "back_bonds_an_atom": {"before": 6.0, "kept": 4.0, "broken": 2.0}, "kept_back_bonds": {"to": "Ni", "length_Å": [2.52, 2.583], "ICOHP_eV": [-1.32, -1.52], "ICOBI": [0.223, 0.243]}}, {"atoms": "2 lifted Al, bonded to 2 O of the added atoms", "rise_Å": 3.89, "Bader_charge_e": [2.0, 2.31], "change_of_Löwdin_charge_e": 1.33, "back_bonds_an_atom": {"before": 8.0, "kept": 1.0, "broken": 7.0}, "kept_back_bonds": {"to": "Ni", "length_Å": [2.379, 2.268], "ICOHP_eV": [-1.43, -1.87], "ICOBI": [0.228, 0.335]}}, {"atoms": "2 lifted Al, bonded to 4 O of the added atoms", "rise_Å": 4.29, "Bader_charge_e": [2.0, 2.58], "change_of_Löwdin_charge_e": 1.81, "back_bonds_an_atom": {"before": 8.0, "kept": 0.0, "broken": 8.0}}], "broken_back_bonds_in_the_cell": 44}, "levels_eV": {"work_function_before_and_after": {"r²SCAN+rVV10": [4.87, 5.49], "RPBE": [4.62, 5.26], "rev-vdW-DF2": [4.89, 5.59]}, "its_change": {"r²SCAN+rVV10": 0.62, "RPBE": 0.64, "rev-vdW-DF2": 0.71}}, "other_structures": {"others_that_r²SCAN+rVV10_relaxed_to_within_0.01_to_0.2_eV_a_cell": 2, "some_with_other_sites_or_bonds (which needn't be the next lowest)": [{"r²SCAN+rVV10_energy_above_this_one_eV_a_cell": 0.06, "added_atoms": "4 O bonded to 2 Al; 4 O bonded to 3 Al, with at least one of those over 0.6 Å above it. Broken bonds of the surface's own: 44. New ones: 23."}, {"r²SCAN+rVV10_energy_above_this_one_eV_a_cell": 0.28, "added_atoms": "4 O bonded to 2 Al; 3 O bonded to 3 Al, with at least one of those over 0.6 Å above it; 1 O bonded to 3 Al. Broken bonds of the surface's own: 45. New ones: 23."}, {"r²SCAN+rVV10_energy_above_this_one_eV_a_cell": 0.33, "added_atoms": "3 O bonded to 3 Al; 2 O bonded to 2 Al; 2 O bonded to 2 Al and 1 Ni; 1 O bonded to 3 Al and 1 Ni. Broken bonds of the surface's own: 26. New ones: 16."}]}, "structure": {"about": "Relaxed in r²SCAN+rVV10, in Cartesian Å, and without its 32 deepest atoms.", "cell": [[11.43, 0.0, 0.0], [-5.715, 8.082, 0.0], [0.0, 0.0, 26.0]], "added": ["O 7.14 0.18 11.15", "O 10.20 0.02 11.00", "O 4.09 0.02 11.00", "O -4.29 6.66 10.08", "O 0.03 6.79 9.14", "O 2.82 6.79 9.14", "O 8.57 1.49 9.06", "O 5.72 1.49 9.06"], "others": ["Al 8.61 0.12 10.33", "Al 5.67 0.12 10.33", "Al 5.71 7.73 9.93", "Al -2.85 7.73 9.93", "Al 1.43 6.03 8.26", "Al 1.43 2.00 8.13", "Al -4.29 6.26 8.09", "Al 7.14 1.58 7.95", "Al 9.94 1.80 7.94", "Al 4.35 1.80 7.94", "Al 4.04 6.62 7.84", "Al -1.18 6.62 7.84", "Ni 0.12 3.96 7.83", "Ni 2.74 3.96 7.83", "Ni 0.10 0.08 7.70", "Ni 2.76 0.08 7.70", "Al 7.14 4.08 6.13", "Al 4.36 4.05 6.12", "Al -1.50 4.05 6.12", "Ni 1.43 8.02 6.09", "Ni 5.72 6.10 6.06", "Ni -2.87 6.10 6.06", "Ni -0.04 2.00 6.00", "Ni 2.90 2.00 6.00", "Ni 9.86 0.03 5.98", "Ni 4.43 0.03 5.98", "Ni 0.06 5.95 5.97", "Ni 2.80 5.95 5.97", "Al 1.43 3.97 5.95", "Ni 8.48 2.06 5.94", "Ni 5.80 2.06 5.94", "Ni 1.43 0.05 5.83"]}, "run_times": ["r²SCAN+rVV10 relaxation of the starting surface in our DFT code, with other functionals' single points (64 atoms): 1,199 s on 16 vCPUs (AMD EPYC).", "r²SCAN+rVV10 relaxations of a gas in our DFT code, with other functionals' single points, 7 runs (1 to 3 atoms): 29 to 1,726 s each on 8 vCPUs (AMD EPYC).", "relaxations with the treatment undone, on the learned potential PET-MAD-S (1.6): 14 s on 32 vCPUs (AMD EPYC 9755).", "r²SCAN+rVV10 relaxations of the surfaces that products leave behind, in our DFT code, with other functionals' single points, 2 runs (63 to 70 atoms): 813 to 1,255 s each on 32 vCPUs (AMD EPYC, Intel Xeon).", "basin hopping on the learned potentials PET-MAD-XS and PET-MAD-S (1.6), 4 runs (72 atoms): 692 to 954 s each on 16 vCPUs (AMD EPYC, Intel Xeon).", "random changes to structures, with no calculation: 5 s on 4 vCPUs (Intel Xeon).", "relaxations with a learned potential, and not DFT, 5 runs (72 atoms): 1 to 23 s each on one shared H100.", "r²SCAN+rVV10 relaxations of a coverage's candidates in our DFT code, with other functionals' single points, 4 runs (72 atoms): 1,004 to 3,931 s each on 32 vCPUs (AMD EPYC, Intel Xeon, Intel Xeon 6975P-C)."]}